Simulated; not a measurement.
{"formula": "Mn2Ru3Al", "space_group": "Cmmm", "property": "Mössbauer parameters", "of": {"nucleus": "99Ru"}, "method": {"name": "r²SCAN", "program": "dft", "known_error": "In our tests its isomer shifts missed 11 measured ones by 0.06 mm/s on average, of a range of 1.9."}, "notes": ["The parameters are for atoms at rest. Velocities are for the γ ray of 89.4 keV. The coupling is eQVzz, for the excited level's tabulated quadrupole moment Q of +231 mb (Stone, IAEA, INDC(NDS)-0833, 2021). A site's number counts its element's sites in the structure's order.", "The hyperfine field rests on the calculated magnetic order, leaves out its orbital and dipolar parts, which can be as large, and isn't given as a value. In our tests on two oxides, with parallel spins, it was 0.9 and 2.9 times the measured one.", "The isomer shift is against Ru metal, from the density at the nucleus by a straight line that is fitted to the measured shifts of 11 sites. Four of those are complex ions, which we calculated in salts of our own choice. We haven't compared this nucleus's calculated couplings with measured ones.", "The gradients are those of the magnetic state, whose order, uneven filling of the orbitals or slight distortion can give a site a gradient or an asymmetry that the structure's symmetry forbids.", "The remaining notes are on the crystal's structure and ground state.", "r²SCAN can give a metal moments that are too large, or that the real one lacks, and can choose the wrong order.", "r²SCAN's large moments on Mn made several metals' volumes over 5% too large in our tests."], "structure": {"cell": {"a": 4.211, "b": 12.619, "c": 3.004}, "sites": [["Mn", "4i", 0, 0.3327, 0], ["Ru", "2c", 0.5, 0, 0.5], ["Ru", "4j", 0, 0.1671, 0.5], ["Al", "2a", 0, 0, 0]], "relaxed_in": "r²SCAN", "starting_structure": "a calculated one from the Alexandria database"}, "values": {"sites": {"Ru1": {"isomer_shift_mm_per_s": -0.26, "quadrupole_coupling_mm_per_s": 0.28, "Vzz_1e21_V_per_m2": 3.56, "asymmetry": 0.62, "Vzz_axis": "along b", "contact_hyperfine_field_T": null}, "Ru2": {"isomer_shift_mm_per_s": -0.17, "quadrupole_coupling_mm_per_s": -0.18, "Vzz_1e21_V_per_m2": -2.36, "asymmetry": 0.15, "Vzz_axis": "along b", "contact_hyperfine_field_T": null}}, "mean_isomer_shift_mm_per_s": -0.2}, "ground_state": {"method": "r²SCAN", "program": "dft", "energy_above_hull_meV_per_atom": 23, "magnetic_order": "antiferromagnetic"}, "notes_on_the_results": {"notes": ["At Ru1, a coarser mesh of k-points changes the quadrupole coupling by 0.02 mm/s.", "At Ru1 the calculation gives a contact hyperfine field of size 13.4 T.", "At Ru2, a coarser mesh of k-points changes the quadrupole coupling by 0.02 mm/s.", "At Ru2 the calculation gives a contact hyperfine field of size 6.2 T.", "By Löwdin's projections, Ru1's d orbitals hold 7.51 electrons, and dxy + dx²−y² − (dxz + dyz)/2 − dz² is +0.14, with z along the axis of Vzz; Ru2's d orbitals hold 7.50 electrons, and dxy + dx²−y² − (dxz + dyz)/2 − dz² is −0.07, with z along the axis of Vzz. These counts move charge from anions to cations, so they compare only between sites with like neighbours, and to about 0.03 electron. A positive imbalance makes Vzz more positive, but uneven p orbitals, which aren't counted, often outweigh it."]}, "run_times": {"this_property": ["r²SCAN single point with electric field gradients, 2 runs (12 atoms, spin-polarised): 27 s (540 k-points) and 40 s (1,152 k-points) on 16 vCPUs (AMD EPYC).", "r²SCAN single point (12 atoms, 540 k-points, spin-polarised): 29 s on 16 vCPUs (AMD EPYC).", "Together these used 26 vCPU-minutes."]}}